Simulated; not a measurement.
{"title": "Co-reactant's ligand exchange, on α-cristobalite SiO₂(101) with 4.9 single silanols per nm²: first InMe₃ binds at O–H and loses Me as CH₄; and in this step tBuOH replaces the grafted group's Me with OtBu, releasing CH₄", "sort": "co-reactant's ligand exchange", "process": "Steps of this sort occur in a co-reactant's half-cycle of atomic layer deposition. These molecules and this surface are one of many combinations that were calculated for comparison, and need not be a working process.", "equation": "O–InMe₂* + tBuOH → O–InMe(OtBu)* + CH₄", "notation": "A star marks what is bound to the surface. The atoms before a grafted atom count the surface's hydrogens that its ligands have taken, and it may be bonded to more. Me is methyl.", "surface": "α-cristobalite SiO₂(101) with 4.9 single silanols per nm², carrying the product of O–H* + InMe₃ → O–InMe₂* + CH₄. Its In atom is bonded to one O and one OH of the face's own", "molecules": ["InMe₃, trimethylindium (TMIn)", "tBuOH, tert-butanol", "CH₄, methane"], "series": [{"series": "on α-cristobalite SiO₂(101) with 4.9 single silanols per nm²: first MMe₃ binds at O–H and loses Me as CH₄; and in this step tBuOH replaces the grafted group's Me with OtBu, releasing CH₄", "what_changes": "the central atom M", "here": "In"}, {"series": "on α-cristobalite SiO₂(101) with 4.9 single silanols per nm²: first InMe₃ binds at O–H and loses Me as CH₄; and in this step HY replaces the grafted group's Me with Y, releasing CH₄", "what_changes": "the molecule HY", "here": "tBuOH"}], "method": {"slab": "The slab was cut from the bulk crystal, with two sheets of tetrahedra. Its lowest layers are held at the bulk's places, and their cut bonds are capped with H. Its top was annealed with the learned potential PET-MAD-S 1.6, and r²SCAN+rVV10 then chose among several forms. The cell has r²SCAN+rVV10's own lattice constants. For this record DFT relaxed all but the 40 held atoms of the slab's 120 (InSi₃₂C₂H₂₁O₆₄), in a periodic cell of 12.86 by 12.86 Å at 99° (1.63 nm²) that is 25 Å high. Any DFT that went into making the slab beforehand, as for its lattice constants, was done in our DFT code, another plane-wave PAW code.", "dft": "Plane-wave PAW DFT in VASP 6.6.1, with a cutoff of 500 eV, the Γ point alone, Gaussian smearing of 0.01 eV and a dipole correction. Each gas is one molecule in a box, at the same cutoff. The PAW datasets are VASP's C_GW_new, H_GW, In_d, O_GW_new and Si, whose projectors are applied in real space on slabs. Structures were converged on r²SCAN+rVV10's own forces, to 0.03 eV/Å unless a doubt says otherwise, by our optimiser, in which a learned potential only chooses the next point. Each energy is then a single point from a fresh start, with its total moment held at a whole number. Where a closed shell on a slab had orbitals that polarise easily, or a narrow gap, a start with opposed moments was tried too, and a triplet if that won, if the gap was narrow or, in r²SCAN+rVV10, if one atom had filled and empty levels close together. A molecule with a small gap was tried at other total moments. Other methods began from r²SCAN+rVV10's moments, and on a slab kept an open shell's total. The lowest state is given, and that search can miss a lower one. The values in HSE06-D3(BJ), rev-vdW-DF2 and RPBE are such single points on r²SCAN+rVV10's structures, and not those methods' own minima or saddles. RPBE has no dispersion term, so can put a state that dispersion binds, as it does a large adsorbed molecule, far too high. Short launches in RPBE start each run, seed its spins, and print the charges of r²SCAN+rVV10's orbitals, which they then hold still. Their energies and forces, of which VASP can warn, aren't used.", "search": "Paths were searched with the potential PET-MAD (PET-MAD-S 1.6, learned from r²SCAN without spin), with D3(BJ) added. From 6 choices of reacting atoms it relaxed 218 poses with the bonds half made, tried to climb from 32 of them to saddles, and drove the bonds from 20 other starts, and found 46 paths, repeats included. The choices were of these sorts: at the grafted In, with the molecule's hydrogen going straight to the Me; at the grafted In, with the molecule's proton passed on by an OH bonded to one Si; at the grafted In, with the molecule's proton passed on by an OH bonded to one In and one Si. A second learned potential made 180 further searches for saddles and relaxed 200 poses of the adsorbed gas. 8 of the lowest paths were then tried in DFT. The record gives one that runs downhill from the gas if there is one, and otherwise the lowest, preferring those without side reactions. Each saddle has a negative curvature in DFT, and was followed down on both sides. A lower path, or another reaction altogether, may exist. Any barrier between the gas and the path's start wasn't searched for in DFT.", "clusters": "A value “on a cluster” is the slab's in HSE06-D3(BJ), plus the named method's less HSE06-D3(BJ)'s on C6H25InO4Si2, which is cut from each structure around the reacting atoms, with H on its 7 cut bonds. A gas is its own cluster. Those runs are PySCF's, all-electron and scalar-relativistic (X2C), with density fitting and no counterpoise correction. The functionals are in x2c-TZVPPall with added diffuse functions, and the VV10 and rVV10 terms are evaluated on densities that were converged without them. Whatever the cluster leaves out, such as most of a molecule's binding by dispersion, stays the hybrid's. As a test of the cut, the change from r²SCAN+rVV10 to HSE06-D3(BJ) in the barrier differs by 0.04 eV between cluster and slab, or 4% of that value. In six other cases, ωB97M-V's values on a cluster lay a mean 0.07 eV (6%) from its values on the whole slab in our DFT code, mostly binding more, and 0.19 eV (25%) for one adsorption.", "zero_point_terms": "They are harmonic, from the vibrations of 18 atoms at and around the reacting bonds, with all the others held. Each is for r²SCAN+rVV10's own states, and needn't suit a method whose value is between others. None is given for a value whose free molecule isn't wholly among those atoms. DFT's are from central differences of 0.03 Å, which soften the turning of an X–H, so that a free H₂'s or HF's reads up to about 200i cm⁻¹. "}, "known_errors": ["This sort of step missed our check against measurements. Against 4 measured apparent activation energies, of silanes with silica's OH and of water with Al–CH₃, with zero-point terms added, r²SCAN+rVV10 was off by 0.27 eV on average (31% of their mean size), and too low in 2. On the same structures the error was 0.26 eV (30%) in HSE06-D3(BJ), 0.28 eV (33%) in rev-vdW-DF2, 0.48 eV (56%) in RPBE. Of 5 differences over 0.3 eV between those cases, r²SCAN+rVV10 had the right sign in 3, and was off by 0.45 eV (55%) on average. One reference was measured in supercritical CO₂, and one is our slope through two measured rates. No barrier of a metal precursor, or on a nitride, was checked. As a rough test of energies, one molecule's ligand exchanges in r²SCAN+rVV10 released this share of a whole cycle's measured heat, which includes the film's condensation: 72% for Al₂O₃. These checks, and any counts of repeated searches, are from calculations in our DFT code, another code. On our DFT code's structures for 81 cases, VASP's barriers and energies differed from that code's by a mean 0.016 eV in r²SCAN+rVV10 (1.4% of their mean size), by 0.009 eV or less in HSE06-D3(BJ) and RPBE (under 1%), and by 0.031 eV in rev-vdW-DF2 (3%). In the 38 quickest of 64 cases that were repeated whole, r²SCAN+rVV10's values differed by a median 0.013 eV (1%). But three of those searches ended with another path or site, and had values up to fourfold, or 1.5 eV, apart.", "In 97 random steps of this kind, searched with one potential, a second search with twice the tries found a path more than 0.1 eV lower, or one with no barrier, in 16, where barriers averaged 0.9 eV. Three slower ones hadn't ended, and neither search can find a mechanism that wasn't among its routes.", "In our DFT code, a finer k-mesh moved barriers and reaction energies by under 0.01 eV on average (under 1%), and by 0.17 eV at most.", "Energies are electronic ones, extrapolated to no smearing, with no zero-point, thermal or entropy terms and no spin–orbit coupling. They hold for this slab and coverage, and the slab's size wasn't varied for this case."], "reacting_bonds": {"site_and_mechanism": "at the grafted In, with the molecule's proton passed on by an OH bonded to one Si", "bonds_to_form": ["In112–O125", "H135–O105", "H109–C113"], "bonds_to_break": ["O125–H135", "O105–H109", "In112–C113"]}, "outcome": "One saddle was found on the path.", "values": [{"quantity": "barrier", "definition": "The energy of the saddle less that of the adsorbed complex. The path itself starts 0.23 eV above the latter, and no barrier between those two was calculated.", "eV": {"r²SCAN+rVV10": 1.21, "HSE06-D3(BJ)": 1.37, "rev-vdW-DF2": 1.25, "RPBE": 1.35, "ωB97M-V on a cluster": 1.36}, "agreement": "The slab's 3 methods with dispersion span 0.16 eV, or 13% of r²SCAN+rVV10's value.", "zero_point_term_to_add_eV": {"r²SCAN+rVV10": -0.13}}, {"quantity": "saddle's energy from the gas", "definition": "The energy of the saddle less that of the reactants apart. It's negative where the saddle lies below the gas's level.", "eV": {"r²SCAN+rVV10": 0.13, "HSE06-D3(BJ)": 0.31, "rev-vdW-DF2": 0.28, "RPBE": 1.12, "ωB97M-V on a cluster": 0.33}, "agreement": "The slab's 3 methods with dispersion agree on the sign, and span 0.18 eV, or 138% of r²SCAN+rVV10's value. RPBE, without dispersion, has the same sign as r²SCAN+rVV10."}, {"quantity": "reverse barrier", "definition": "The energy of the saddle less that of the path's end.", "eV": {"r²SCAN+rVV10": 1.43, "HSE06-D3(BJ)": 1.53, "rev-vdW-DF2": 1.48, "RPBE": 1.7, "ωB97M-V on a cluster": 1.56}, "agreement": "The slab's 3 methods with dispersion span 0.10 eV, or 7% of r²SCAN+rVV10's value.", "zero_point_term_to_add_eV": {"r²SCAN+rVV10": -0.07}}, {"quantity": "adsorption energy", "definition": "The energy of the adsorbed complex less that of the reactants apart. It's negative where the gas binds, before it reacts. Only places near the reacting sites were searched.", "eV": {"r²SCAN+rVV10": -1.08, "HSE06-D3(BJ)": -1.06, "rev-vdW-DF2": -0.96, "RPBE": -0.23, "ωB97M-V on a cluster": -1.03}, "agreement": "The slab's 3 methods with dispersion agree on the sign, and span 0.12 eV, or 11% of r²SCAN+rVV10's value. RPBE, without dispersion, has the same sign as r²SCAN+rVV10."}, {"quantity": "reaction energy", "definition": "The energy of the products apart less that of the reactants apart. It's negative where the step releases energy. The surface after was relaxed from this path's end, and may not be in its lowest form.", "eV": {"r²SCAN+rVV10": -1.14, "HSE06-D3(BJ)": -1.04, "rev-vdW-DF2": -1.04, "RPBE": -0.7, "ωB97M-V on a cluster": -1.06}, "agreement": "The slab's 3 methods with dispersion agree on the sign, and span 0.10 eV, or 9% of r²SCAN+rVV10's value. RPBE, without dispersion, has the same sign as r²SCAN+rVV10."}, {"quantity": "reaction energy before anything leaves", "definition": "The energy of the path's end less that of the reactants apart.", "eV": {"r²SCAN+rVV10": -1.31, "HSE06-D3(BJ)": -1.22, "rev-vdW-DF2": -1.19, "RPBE": -0.58, "ωB97M-V on a cluster": -1.23}, "agreement": "The slab's 3 methods with dispersion agree on the sign, and span 0.12 eV, or 9% of r²SCAN+rVV10's value. RPBE, without dispersion, has the same sign as r²SCAN+rVV10."}, {"quantity": "desorption energy of what leaves", "definition": "The energy of the products apart less that of the path's end. It includes the surface's relaxation afterwards, and no barrier to it was searched for.", "eV": {"r²SCAN+rVV10": 0.17, "HSE06-D3(BJ)": 0.18, "rev-vdW-DF2": 0.15, "RPBE": -0.12, "ωB97M-V on a cluster": 0.17}, "agreement": "The slab's 3 methods with dispersion agree on the sign, and span 0.03 eV, or 18% of r²SCAN+rVV10's value. RPBE, without dispersion, has the opposite sign to r²SCAN+rVV10.", "zero_point_term_to_add_eV": {"r²SCAN+rVV10": -0.01}}], "rate_constants": {"about": "log₁₀ of rates in s⁻¹ over one saddle at one site, by harmonic transition-state theory. Each takes its method's energies, and r²SCAN+rVV10's quantum vibrations of the atoms that the zero-point terms cover, with those under 50 cm⁻¹ raised to that. The spread is that of the methods with dispersion. It isn't the whole error, since tunnelling, other paths, anharmonic motion and the other atoms' entropy are left out. None is given where a barrier is too low for the theory, or from a molecule that the method binds by under 3kT. They haven't been checked against measurements, and aren't rates of growth or etching.", "tables": [{"of": "From the adsorbed complex over the saddle. The molecule can desorb instead, so this doesn't rank gases by how readily they react.", "rates": [{"celsius": 100, "log10_per_second": {"r²SCAN+rVV10": -1.6, "HSE06-D3(BJ)": -3.8, "rev-vdW-DF2": -2.2, "RPBE": -3.6, "ωB97M-V on a cluster": -3.7}, "spread_in_decades": 2.2}, {"celsius": 200, "log10_per_second": {"r²SCAN+rVV10": 1.5, "HSE06-D3(BJ)": -0.2, "rev-vdW-DF2": 1.1, "RPBE": 0.0, "ωB97M-V on a cluster": -0.1}, "spread_in_decades": 1.7}, {"celsius": 300, "log10_per_second": {"r²SCAN+rVV10": 3.6, "HSE06-D3(BJ)": 2.2, "rev-vdW-DF2": 3.2, "RPBE": 2.3, "ωB97M-V on a cluster": 2.2}, "spread_in_decades": 1.4}, {"celsius": 400, "log10_per_second": {"r²SCAN+rVV10": 5.1, "HSE06-D3(BJ)": 3.9, "rev-vdW-DF2": 4.8, "RPBE": 4.0, "ωB97M-V on a cluster": 3.9}, "spread_in_decades": 1.2}]}, {"of": "Backwards from the path's end over the saddle. The molecule can desorb instead, so this doesn't rank gases by how readily they react.", "rates": [{"celsius": 100, "log10_per_second": {"r²SCAN+rVV10": -7.9, "HSE06-D3(BJ)": -9.1, "rev-vdW-DF2": -8.5, "RPBE": null, "ωB97M-V on a cluster": -9.6}, "spread_in_decades": 1.7}, {"celsius": 200, "log10_per_second": {"r²SCAN+rVV10": -4.1, "HSE06-D3(BJ)": -5.1, "rev-vdW-DF2": -4.5, "RPBE": null, "ωB97M-V on a cluster": -5.5}, "spread_in_decades": 1.4}, {"celsius": 300, "log10_per_second": {"r²SCAN+rVV10": -1.6, "HSE06-D3(BJ)": -2.4, "rev-vdW-DF2": null, "RPBE": null, "ωB97M-V on a cluster": -2.8}}]}]}, "notes": ["A separate search over sites and conformers found no product of this equation alone that lies more than 0.05 eV below this path's.", "HSE06-D3(BJ)'s exact exchange is on VASP's coarser grid (PRECFOCK = Fast). "], "states": {"about": "All of these are r²SCAN+rVV10's, unless a key names another method. An atom's number is its place in the cell, and a bonded neighbour is any atom within about 1.3 times the sum of the covalent radii, which at a saddle can be a mere contact. Energies count from the surface before the step, with any arriving gas far away. An imaginary wavenumber is from DFT's curvature along a direction that the optimiser's model gave, so its size is roughly a lower limit. Stiff vibrations are the harmonic ones above 1300 cm⁻¹, of the atoms around the reacting bonds alone. A slab's gap and edges are those of the whole thin slab at its k-points, surface states and underside included, so they aren't the material's own. Where a molecule has no bound empty level, its LUMO is a state of its box. The dipole is the whole cell's, and is positive where its positive end is on top. Bader's charges are from VASP's smooth valence density, in basins that critic2 found, and in tests lay up to 0.23 e from those of our DFT code (about 6% of Si's, and 10% of H's). ", "in_order": [{"state": "the surface before the step", "is": "a minimum", "lengths_Å": {"H109–C113": 2.89, "O105–H109": 0.98, "In112–C113": 2.14}, "bonded_neighbours_Å": {"O105": "H109 0.98, Si82 1.63", "H109": "O105 0.98", "In112": "O98 2.12, O104 2.44, C113 2.14, C117 2.14", "C113": "H116 1.09, H115 1.09, H114 1.09, In112 2.14"}, "bader_charges_e": {"O105": -1.5, "H109": 0.69, "In112": 1.4, "C113": -0.23}, "gap_eV": {"r²SCAN+rVV10": 5.19, "HSE06-D3(BJ)": 5.89}, "band_edges_from_the_vacuum_eV": {"r²SCAN+rVV10": {"highest_filled": -6.59, "lowest_empty": -1.4}, "HSE06-D3(BJ)": {"highest_filled": -7.14, "lowest_empty": -1.25}}, "dipole_e_Å": 0.17}, {"state": "the arriving gas", "is": "a molecule of C₄H₁₀O", "lengths_Å": {"O125–H135": 0.96}, "stiff_vibrations_per_cm": [1325, 3769], "bonded_neighbours_Å": {"O125": "H135 0.96, C122 1.44", "H135": "O125 0.96"}, "bader_charges_e": {"O125": -1.18, "H135": 0.61}, "homo_lumo_gap_eV": {"r²SCAN+rVV10": 6.19, "HSE06-D3(BJ)": 6.8}}, {"state": "the adsorbed complex", "is": "a minimum off the path, the lowest that was found with the gas whole, which may lie at another site", "energy_eV": -1.08, "lengths_Å": {"O125–H135": 0.97, "O125–H108": 1.52, "H135–O106": 2.05}, "bonded_neighbours_Å": {"O106": "H110 0.97, Si83 1.63", "H108": "O104 1.03", "O125": "H135 0.97, C122 1.46", "H135": "O125 0.97"}, "bader_charges_e": {"O106": -1.49, "H108": 0.68, "O125": -1.19, "H135": 0.65, "sum over the atoms from the gas": 0.06}, "gap_eV": {"r²SCAN+rVV10": 5.25, "HSE06-D3(BJ)": 5.91}, "dipole_e_Å": 0.45}, {"state": "the path's start", "is": "a minimum", "energy_eV": -0.85, "lengths_Å": {"In112–O125": 2.46, "H135–O105": 3.37, "H109–C113": 2.84, "O125–H135": 0.98, "O105–H109": 0.97, "In112–C113": 2.14}}, {"state": "the saddle", "is": "a saddle", "energy_eV": 0.13, "lengths_Å": {"In112–O125": 2.27, "H135–O105": 1.76, "H109–C113": 1.34, "O125–H135": 0.99, "O105–H109": 1.33, "In112–C113": 2.36}, "angles_deg": {"H135–O125–In112": 101, "C113–In112–O125": 87, "O125–H135–O105": 146, "H109–O105–H135": 82, "O105–H109–C113": 163, "In112–C113–H109": 71}, "imaginary_wavenumber_per_cm": 1097, "bonded_neighbours_Å": {"O105": "Si82 1.60", "H109": "C113 1.34", "In112": "O98 2.02, O125 2.27, C117 2.14, C113 2.36", "C113": "H116 1.09, H114 1.10, H115 1.10, H109 1.34, In112 2.36", "O125": "H135 0.99, C122 1.47, In112 2.27", "H135": "O125 0.99"}, "bader_charges_e": {"O105": -1.49, "H109": 0.41, "In112": 1.64, "C113": -0.43, "O125": -1.21, "H135": 0.66}, "gap_eV": {"r²SCAN+rVV10": 5.28, "HSE06-D3(BJ)": 6.05}, "dipole_e_Å": 0.57}, {"state": "the path's end", "is": "a minimum", "energy_eV": -1.31, "lengths_Å": {"In112–O125": 2.03, "H135–O105": 1.01, "H109–C113": 1.09, "O125–H135": 1.57, "O105–H109": 6.23, "In112–C113": 6.49}, "bonded_neighbours_Å": {"O105": "H135 1.01, Si82 1.61", "H109": "C113 1.09", "In112": "O98 2.03, O125 2.03, O104 2.35, C117 2.13", "C113": "H114 1.09, H109 1.09, H115 1.09, H116 1.09", "O125": "C122 1.44, In112 2.03", "H135": "O105 1.01"}, "bader_charges_e": {"O105": -1.51, "H109": -0.02, "In112": 1.64, "C113": 0.03, "O125": -1.18, "H135": 0.69}, "gap_eV": {"r²SCAN+rVV10": 5.02, "HSE06-D3(BJ)": 5.99}, "dipole_e_Å": 0.41}, {"state": "the surface after the step", "is": "a minimum", "lengths_Å": {"In112–O125": 2.03, "H135–O105": 1.01, "O125–H135": 1.57}, "stiff_vibrations_per_cm": [1443, 1445, 2807, 3041, 3142, 3143, 3590], "bonded_neighbours_Å": {"O105": "H135 1.01, Si82 1.61", "In112": "O98 2.03, O125 2.03, O104 2.34, C117 2.13", "O125": "C122 1.44, In112 2.03", "H135": "O105 1.01"}, "bader_charges_e": {"O105": -1.51, "In112": 1.64, "O125": -1.18, "H135": 0.69}, "gap_eV": {"r²SCAN+rVV10": 5.02, "HSE06-D3(BJ)": 5.98}, "band_edges_from_the_vacuum_eV": {"r²SCAN+rVV10": {"highest_filled": -6.38, "lowest_empty": -1.36}, "HSE06-D3(BJ)": {"highest_filled": -7.16, "lowest_empty": -1.18}}, "dipole_e_Å": 0.41}, {"state": "the leaving gas", "is": "a molecule of CH₄", "lengths_Å": {"H109–C113": 1.09}, "bonded_neighbours_Å": {"H109": "C113 1.09", "C113": "H116 1.09, H114 1.09, H109 1.09, H115 1.09"}, "bader_charges_e": {"H109": 0.01, "C113": 0.01}, "homo_lumo_gap_eV": {"r²SCAN+rVV10": 9.67, "HSE06-D3(BJ)": 10.15}}]}, "structures": {"about": "Positions in Å of the reacting groups and the atoms that hold them, with the vacuum along +z. The slab is periodic in its plane, so two bonded atoms may be printed a cell apart. The minima and saddles are r²SCAN+rVV10's.", "the path's start": "Si82 3.31 2.69 12.72; O98 3.37 -1.15 13.75; O104 6.77 -1.27 14.14; O105 2.95 1.89 14.09; H109 3.20 0.95 14.10; In112 4.47 -1.45 15.59; C113 4.96 0.51 16.28; H114 5.33 1.11 15.45; H115 5.75 0.45 17.04; H116 4.08 0.99 16.71; C117 4.70 -3.56 15.88; C121 0.96 -3.39 15.94; C122 0.95 -2.00 16.56; C123 1.19 -2.06 18.06; C124 -0.34 -1.26 16.23; O125 2.06 -1.23 16.02; H126 0.11 -3.98 16.30; H127 1.88 -3.93 16.19; H128 0.87 -3.33 14.85; H129 2.14 -2.56 18.27; H130 1.23 -1.06 18.48; H131 0.40 -2.62 18.55; H132 -0.31 -0.25 16.65; H133 -0.48 -1.19 15.15; H134 -1.20 -1.79 16.64; H135 1.98 -1.19 15.05", "the saddle": "Si82 3.31 2.72 12.81; O98 3.45 -1.36 13.85; O104 6.75 -1.17 14.13; O105 3.11 1.98 14.21; H109 4.25 1.57 14.75; In112 4.51 -0.63 15.40; C113 5.42 1.54 15.38; H114 5.73 2.34 14.70; H115 6.33 0.93 15.45; H116 5.23 1.98 16.37; C117 5.37 -1.80 16.98; C121 0.70 -1.11 15.64; C122 1.39 -0.30 16.73; C123 1.85 -1.19 17.87; C124 0.50 0.83 17.23; O125 2.61 0.32 16.20; H126 -0.20 -1.58 16.04; H127 1.36 -1.89 15.26; H128 0.41 -0.47 14.81; H129 2.49 -2.00 17.50; H130 2.41 -0.61 18.61; H131 0.98 -1.64 18.36; H132 1.02 1.42 17.98; H133 0.20 1.48 16.41; H134 -0.41 0.42 17.68; H135 2.42 0.97 15.49", "the path's end": "Si82 3.31 2.78 12.80; O98 3.39 -1.37 13.85; O104 6.79 -1.28 14.08; O105 2.95 2.14 14.22; H109 8.96 2.87 15.68; In112 4.79 -1.21 15.31; C113 9.99 2.62 15.95; H114 10.52 2.22 15.08; H115 9.98 1.86 16.73; H116 10.50 3.51 16.31; C117 5.20 -2.87 16.59; C121 4.55 1.73 17.66; C122 5.49 1.55 16.47; C123 6.75 0.80 16.89; C124 5.86 2.90 15.86; O125 4.79 0.81 15.45; H126 5.02 2.33 18.45; H127 4.28 0.76 18.09; H128 3.63 2.24 17.34; H129 6.50 -0.17 17.34; H130 7.40 0.64 16.03; H131 7.31 1.37 17.63; H132 6.46 2.75 14.96; H133 4.96 3.46 15.59; H134 6.44 3.50 16.57; H135 3.65 1.59 14.71"}, "run_times": ["search for the lowest product with the learned potential PET-MAD and D3(BJ), 2 runs (125 to 135 atoms): 471 to 710 s each on 16 vCPUs (AMD EPYC, Intel Xeon).", "first guesses at the step's saddles with the learned potential PET-MAD and D3(BJ), 2 runs (125 to 135 atoms): 348 to 688 s each on 16 vCPUs (AMD EPYC, Intel Xeon).", "relaxations with a learned potential, and not DFT, 3 runs (120 to 135 atoms): 27 to 71 s each on one shared H100.", "checks of the proposed structures with the learned potential PET-MAD and D3(BJ), 3 runs (125 to 135 atoms): 53 to 357 s each on 8 vCPUs (AMD EPYC, Intel Xeon).", "search for the step's paths with the learned potential PET-MAD and D3(BJ) (135 atoms): 5,230 s on 16 vCPUs (AMD EPYC).", "searches for saddles and their ends with a learned potential, and not DFT, 3 runs (135 atoms): 18 to 263 s each on one shared H100.", "single points of a molecule or a capped cluster in HSE06-D3(BJ), ωB97M-V, r²SCAN+rVV10, in a triple-zeta basis, in PySCF, 3 runs (5 to 23 atoms): 11 to 243 s each on 8 vCPUs (AMD EPYC).", "single points of a molecule or a capped cluster in HSE06-D3(BJ), ωB97M-V, r²SCAN+rVV10, in a triple-zeta basis, in PySCF, 4 runs (33 to 38 atoms): 249 to 583 s each on 16 vCPUs (AMD EPYC, Intel Xeon)."]}